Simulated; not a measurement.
{"formula": "Li8CeO6", "space_group": "R-3", "property": "band gap", "method": {"name": "HSE06, without phonons or spin–orbit coupling, but for the values that name the coupling", "program": "dft", "known_error": "In our three tests on gaps that end in an empty f level, HSE06 without spin–orbit coupling lay 0 to 1.1 eV above the measured optical gap."}, "notes": ["Coordinates of k are in the reciprocal axes of the conventional cell."], "values": {"band_gap_eV": 4.59, "gap_type": "direct", "valence_top_at": "zone-boundary point k = (0.5, 0, 0.5)", "conduction_bottom_at": "zone-boundary point k = (0.5, 0, 0.5)", "least_direct_gap_eV": 4.59, "band_gap_with_spin_orbit_eV": 4.52}, "structure": {"cell": {"a": 5.584, "c": 16.079}, "sites": [["Li", "6c", 0, 0, 0.3573], ["Li", "18f", 0.0195, 0.3109, 0.2093], ["Ce", "3a", 0, 0, 0], ["O", "18f", 0.0059, 0.3562, 0.7526]], "relaxed_in": "r²SCAN", "starting_structure": "a calculated one from the Materials Project"}, "ground_state": {"method": "r²SCAN", "program": "dft", "energy_above_hull_meV_per_atom": 16, "band_gap_eV": 2.84, "magnetic_order": "none"}, "notes_on_the_results": {"notes": ["The gap with spin–orbit coupling is HSE06's, less the 0.07 eV that the coupling takes from the gap in r²SCAN on this structure."]}, "run_times": {"this_property": ["HSE06 single point with band energies (15 atoms, 4×4×4 k-mesh, bands at 1 k-point): 34 s on 16 vCPUs (AMD EPYC).", "r²SCAN+SOC single point with band energies (15 atoms, 4×4×4 k-mesh, with a search for the band edges over many further k-points): 40 s on 16 vCPUs (AMD EPYC).", "Together these used 20 vCPU-minutes.", "Of these, the runs added for a study of the band edges with spin–orbit coupling (methods run: r²SCAN+SOC) used 11 vCPU-minutes.", "A calculation may also rest on runs that weren't added for it."]}}